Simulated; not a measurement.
{"formula": "Fe3RhAs4", "space_group": "Pm", "property": "relaxed structure and formation energy", "method": {"name": "r²SCAN", "program": "dft", "known_error": "On magnetic metals in our tests, it missed measured formation enthalpies by 0.08 eV per atom and volumes by 2% on average. Its competing phases and elements may have used any of our builds. Put on one zero, their energies agreed within 0.13 meV per atom in nine of ten, but about one magnetic run in fifty ended in another state."}, "notes": ["A learned potential took the relaxation's first steps, and DFT finished it. No distortion of lower symmetry was looked for, except any that an order of spins or orbitals brings, so the crystal may be unstable against one.", "The hull is built from a list of measured and predicted phases of these elements, in the same method. Most of those were relaxed by a learned potential and then loosely by DFT, which in a few left the potential's cell as it was.", "In our tests the cohesive energies of 22 transition metals missed by 0.4 eV per atom on average, and a compound carries its elements' errors in proportion.", "The states at the Fermi level are averaged over about 0.1 eV.", "A label such as Fe1 counts that element's sites, in the structure's order.", "Our list of phases has no other structure of this formula, so none was compared.", "r²SCAN puts the magnetic metals Cr, Fe and Co too low in energy beside many of their compounds, so one that has been made can seem unstable, most of all where that element is among its competing phases. In our tests, the formation energies of CoSb, Co₂P, Zr₂Co, HfCo₂, FeGe, FeSi and Cr₃Si lay about 0.1 to 0.2 eV per atom above measured ones, but those of Pt's alloys with Cr or Fe (CrPt₃, FePt, FePt₃ and Fe₃Pt) lay about as far below.", "r²SCAN can give a metal moments that are too large, or that the real one lacks, and can choose the wrong order."], "structure": {"cell": {"a": 5.555, "b": 3.455, "c": 6.123, "beta": 89.66}, "sites": [["Fe", "1a", 0, 0, 0], ["Fe", "1a", 0.499, 0, 0.9091], ["Fe", "1b", -0.0108, 0.5, 0.4052], ["Rh", "1b", 0.4928, 0.5, 0.4974], ["As", "1a", 0.1932, 0, 0.6287], ["As", "1a", 0.7079, 0, 0.2797], ["As", "1b", 0.2846, 0.5, 0.1239], ["As", "1b", 0.792, 0.5, 0.7866]], "relaxed_in": "r²SCAN", "before_relaxation": {"source": "a calculated one, made by putting other elements into a structure from the Materials Project or the Crystallography Open Database and relaxing it with the learned potential PET-OMat", "space_group": "Pm", "cell": {"a": 5.381, "b": 3.462, "c": 5.994, "beta": 90.42}, "sites": [["Fe", "1a", 0, 0, 0], ["Fe", "1a", 0.4958, 0, 0.908], ["Fe", "1b", 0.0025, 0.5, 0.3944], ["Rh", "1b", 0.5017, 0.5, 0.5061], ["As", "1a", 0.1809, 0, 0.6255], ["As", "1a", 0.7099, 0, 0.2758], ["As", "1b", 0.2936, 0.5, 0.1108], ["As", "1b", 0.804, 0.5, 0.8006]]}}, "values": {"formation_energy_eV_per_atom": -0.19, "energy_above_hull_meV_per_atom": 87, "cohesive_energy_eV_per_atom": 4.05, "band_gap_eV": 0.0, "states_at_fermi_level_per_eV_per_atom": 0.37, "unenhanced_sommerfeld_coefficient_mJ_per_K2_per_mol_of_atoms": 0.87, "density_g_per_cm3": 8.06, "volume_Å3_per_atom": 14.69, "magnetic_order": "antiferromagnetic", "kind_of_order_is_decided_in_this_method": true, "net_moment_μB_per_formula_unit": 0.0, "dimensions_of_bonding": 3, "is_polar": true, "nearest_neighbours_Å": {"Fe–As": 2.35, "Rh–As": 2.44}, "neighbours": {"Fe1": "6 As (1 at 2.35, 4 at 2.46 and 1 at 2.51 Å) and 2 Fe at 2.82 and 2.84 Å [FeAs₆ octahedron, angles 74 to 103°]", "Fe2": "6 As at 2.42 to 2.55 Å, 2 Fe at 2.82 and 2.84 Å and 2 Rh at 3.06 Å [FeAs₆ octahedron, angles 75 to 104°]", "Fe3": "6 As at 2.37 to 2.57 Å and 2 Rh at 2.81 and 2.86 Å [FeAs₆ octahedron, angles 72 to 102°]", "Rh": "6 As at 2.44 to 2.57 Å and 4 Fe (1 at 2.81, 1 at 2.86 and 2 at 3.06 Å) [RhAs₆ octahedron, angles 75 to 103°]", "As1 and As2": "4 Fe at 2.35 to 2.55 Å and 2 Rh at 2.48 to 2.53 Å", "As3": "5 Fe (1 at 2.37, 2 at 2.46 and 2 at 2.47 Å) and 1 Rh at 2.57 Å", "As4": "1 Rh at 2.44 Å and 5 Fe (2 at 2.46, 2 at 2.49 and 1 at 2.57 Å)"}, "shortest_distances_of_other_pairs_Å": {"Rh–Rh": 3.45}, "lowest_mixture_of_other_formulas": [{"formula": "RhAs3", "space_group": "Im-3", "share_of_atoms": 0.5, "formation_energy_eV_per_atom": -0.493, "structure_is_from": "the Materials Project"}, {"formula": "Fe14As", "space_group": "P-1", "share_of_atoms": 0.288, "formation_energy_eV_per_atom": -0.029, "structure_is_from": "our own calculations"}, {"formula": "FeAs", "space_group": "Pnma", "share_of_atoms": 0.211, "formation_energy_eV_per_atom": -0.105, "structure_is_from": "the Materials Project"}], "energy_above_that_mixture_meV_per_atom": 87}, "notes_on_the_results": {"notes": ["Through its 6 As, Fe1 shares faces with 2 Fe, edges with 6 Fe, and corners with 4 Fe (Fe–As–Fe 129 to 130°) and 8 Rh. Through its 6 As, Fe2 shares faces with 2 Fe, edges with 2 Fe and 4 Rh, and corners with 12 Fe (Fe–As–Fe 123 to 136°). Through its 6 As, Fe3 shares faces with 2 Rh, edges with 6 Fe, and corners with 8 Fe (Fe–As–Fe 123 to 136°) and 4 Rh. Through its 6 As, Rh shares faces with 2 Fe, edges with 4 Fe and 2 Rh, and corners with 12 Fe.", "The formation energy is relative to ferromagnetic bcc Fe, fcc Rh and black As (not its usual form)."]}, "run_times": {"relaxation_and_ground_state": ["The learned potential PET-OMat, first guess at the structure, which DFT may not use (8 atoms): 8 s on 4 vCPUs (AMD EPYC).", "r²SCAN single point, 3 runs (8 atoms): from 12 s (80 k-points, spin-polarised) to 22 s (400 k-points, light settings) on 4 vCPUs (AMD EPYC), summing to 54 s.", "r²SCAN single point, 36 runs (spin-polarised): from 10 s (8 atoms, 392 k-points, light settings) to 50 s (16 atoms, 192 k-points, light settings) on 16 vCPUs (AMD EPYC), summing to 14 min.", "r²SCAN relaxation, 7 runs (spin-polarised): from 36 s (8 atoms, 320 k-points, 6 steps) to 1.8 min (16 atoms, 160 k-points, 11 steps) on 16 vCPUs (AMD EPYC), summing to 6.3 min.", "r²SCAN single point with band energies (16 atoms, 360 k-points, bands at 263 k-points, spin-polarised): 1.9 min on 16 vCPUs (AMD EPYC).", "Together these used 6.1 vCPU-hours."]}}